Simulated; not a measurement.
{"formula": "NiRhTeO6", "space_group": "P4_2nm", "property": "electronic permittivity and Born charges", "method": {"name": "HSE06 perturbation theory, with the ions held, on the structure from r²SCAN+U (U = 2.4 eV on Ni), in its magnetic order", "program": "dft", "known_error": "In our tests of HSE06 on 15 magnetic insulators, beside four in which it gave no value or didn't finish, the electronic permittivity was typically 6% from the measured one, and no crystal's mean error was much over 10%, except in two compounds of Eu, whose values were 20 and 51% too high, but no tested crystal had a moment on a 4d or 5d metal."}, "notes": ["The indices and the reflectance, at normal incidence, hold well below the gap and above the vibrations, and the polarisability is by Clausius and Mossotti's relation. A single permittivity is a mean over directions, and the single index and the reflectance follow from the mean electronic permittivity. The principal indices are listed lowest first, and the birefringence is their spread.", "Tensors have x along a and y in the plane of a and b, and a Born tensor is that of the atom at its site's listed position, with a row for each direction of the field. An element's sites are numbered in the structure's order.", "The structure's stability wasn't tested in HSE06.", "The values leave out spin–orbit coupling.", "The remaining notes are on the crystal's structure and ground state.", "The magnetic orders were compared without spin–orbit coupling, which is strong on Rh, and can change which is lowest.", "r²SCAN+U can choose the wrong magnetic order, or give one to a crystal that really has none."], "caution": "Some of these results are doubtful; see the notes after them.", "structure": {"cell": {"a": 4.571, "c": 9.202}, "sites": [["Ni", "2a", 0, 0, 0], ["Rh", "2a", 0, 0, 0.3333], ["Te", "2a", 0, 0, 0.667], ["O", "4c", 0.1907, 0.1907, 0.5031], ["O", "4c", 0.1962, 0.1962, 0.8298], ["O", "4c", 0.2003, 0.2003, 0.1677]], "relaxed_in": "r²SCAN+U (U = 2.4 eV on Ni)", "starting_structure": "a calculated one from the Alexandria database"}, "values": {"electronic_permittivity": 6.72, "refractive_index": 2.59, "principal_refractive_indices": [2.563, 2.563, 2.652], "birefringence": 0.09, "reflectance_below_the_gap": 0.197, "electronic_polarisability_Å3_per_formula_unit": 15.1, "electronic_permittivity_tensor": [[6.57, 0, 0], [0, 6.57, 0], [0, 0, 7.03]], "born_charges_e": [{"site": "Ni", "mean": 2.02, "tensor": [[1.93, -0.32, 0], [-0.32, 1.93, 0], [0, 0, 2.18]]}, {"site": "Rh", "mean": 4.52, "tensor": [[4.54, -1.77, 0], [-1.77, 4.54, 0], [0, 0, 4.49]]}, {"site": "Te", "mean": 6.61, "tensor": [[6.68, -0.32, 0], [-0.32, 6.68, 0], [0, 0, 6.46]]}, {"site": "O1", "mean": -1.87, "tensor": [[-1.43, -0.27, -0.29], [-0.27, -1.43, -0.29], [-0.3, -0.3, -2.75]]}, {"site": "O2", "mean": -2.37, "tensor": [[-2.82, -1.76, -0.79], [-1.76, -2.82, -0.79], [-0.24, -0.24, -1.47]]}, {"site": "O3", "mean": -2.33, "tensor": [[-2.33, -1.03, 0.56], [-1.03, -2.33, 0.56], [0.82, 0.82, -2.34]]}]}, "ground_state": {"method": "r²SCAN+U", "program": "dft", "energy_above_hull_meV_per_atom": 20, "magnetic_order": "ferromagnetic", "kind_of_order_is_decided_in_this_method": false}, "notes_on_the_results": {"notes": ["Where the gap without exact exchange is narrow or closed, as it is here, HSE06's electronic permittivity can be far off.", "The remaining notes are on the crystal's structure and ground state.", "The magnetic order is undecided, since the lowest states are too close to rank with confidence.", "The gap depends on the order: in r²SCAN+U and on the same k-points, another state, with opposed spins and no net moment, has a gap that is 0.07 eV wider.", "The crystal has moments on Rh, which has no U, and in our tests on such compounds so narrow a gap in r²SCAN+U was typically a seventh of HSE06's."]}, "run_times": {"this_property": ["HSE06 single point (18 atoms, 75 k-points, spin-polarised): 2.8 min on 16 vCPUs (AMD EPYC).", "HSE06 DFPT permittivity and Born charges with their ground state (18 atoms, 75 k-points, further k-points of its own for the field's response, spin-polarised): 20 min on 32 vCPUs (Intel Xeon).", "Together these used 12 vCPU-hours."]}}